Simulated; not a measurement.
{"material": "amorphous SiO₂/largely crystalline HfO₂ with an oxide layer of Ce, at 3.6×10¹⁴ cations/cm²", "family": "thinner and thicker dipole layers between amorphous silica and largely crystalline hafnia", "design": {"dopant": "Ce", "codopant": null, "share": 50, "cations": 4}, "added_cations_1e14_per_cm2": {"Ce": 3.63}, "method": "Learned potentials made this structure. NEP89 quenched the two films, and PET-MAD relaxed them, and then, with every mass set to 25 u, melted the middle of the stack at 5000 K, held it at 3200 K for 4.5 ps, cooled it to 1400 K in 9 ps and then to 100 K, and relaxed it. r²SCAN at 500 eV (PAW, Γ point, dipole correction) then relaxed it for up to 12 steps, towards 0.12 eV/Å. Atoms tagged 0 stayed where the potentials put them, and those tagged 2 moved as one body. The undoped stacks' and crystalline oxides' values were calculated beforehand in the DFT code, with the same PAW files. A threshold shift is the vacuum step of a blank, which is the same stack with a layer of HfO₂, less this stack's. The blank's layer has as many cations as this one. What HSE06 adds to the blank is taken from a blank with eight. No cell was tested for whether bonds still join the silica to the hafnia.", "check_against_measurements": "At this dose the method failed its check. With La, Al and Y, mean shifts from the blank were 0.165 V off, where predicting no shift gives 0.166, though the three came out in the measured order. From the stack with no layer, which wasn't the check's zero, they were 0.05 V off. The measured values were interpolated or scaled from other doses, and the other elements and quantities are unchecked at this one. No measured shift was compared for Ce.", "limits": "There is no silicon channel, gate metal or fixed charge, and the layer was put at the interface by hand. The potentials have no explicit long-range electrostatics. PET-MAD's energies favour large dipoles more than r²SCAN's do, so it probably exaggerates differences between layers. The slab's free faces can set its gap. The melt's height is fixed by an assumed volume for each oxide, which the added thickness mostly repeats.", "note": "This is one small glass. Its step scatters from glass to glass by 0.6 to 1.2 V, depending on the layer, so only the mean of many is a prediction. A state's shares are as the DFT code divides it among the atoms, and another division would give other shares.", "zero_of_the_shifts": "The blank only adds HfO₂ to HfO₂, which should shift nothing, yet its vacuum step lies 0.21 ± 0.05 V from that of the stack with no layer, for an unknown cause. So the zero of these shifts is unsure by about that much, and those from the blank were mostly more negative than the measured ones.", "threshold_shift_of_all_cells_V": {"mean": -0.343, "standard_error": 0.061, "cells": 125, "mean_from_the_stack_with_no_layer": -0.133}, "r2SCAN": {"vacuum_step_hafnia_less_silica_eV": -1.316, "slab_gap_eV": 1.809, "highest_filled_state_shares": {"O": 0.95, "Si": 0.0, "Hf": 0.05, "Ce": 0.0}, "lowest_empty_state_shares": {"O": 0.03, "Si": 0.0, "Hf": 0.0, "Ce": 0.97}, "threshold_shift_V": 0.045, "largest_force_left_eV_per_angstrom": 0.335, "dopants": {"Ce": {"effective_coordination_number": 4.14, "oxygen_bond_angstrom": 2.178, "share_of_its_oxygens_on_Si": 0.44, "share_of_its_oxygens_on_Hf": 0.5}}, "Si_O_Si_bridges": 43, "oxygens_on_one_Si": 10, "O_O_bonds": 0}, "structure_from_the_learned_potentials": {"cell_angstrom": [10.5, 10.5, 28.0], "elements": "O Si O O O Si Si Si Si O O Si O O O O Si O O O O O O Si O Si O O O O O Si O O O O Si O O Si O O Si O Si Si O O O Si Si Si Si O Si Si O Si O O O Si Si O O O O O O O O O O Hf O O O Hf Hf Hf O O O Hf O O O O Hf Hf Hf Hf O Hf Hf O O O O O Hf Hf O O O Hf Hf Hf O O O O O O O Hf O O O O O O O Hf O O Hf Hf Hf O O Hf O O O O Hf O O O O O O Hf Ce O O O O Ce Ce O O O Ce O", "tags": "100111011111110000011000110101110111101010111000010100011101000001110001222211122121211111112122112221212221222211121112211212122111221122112212111111111111", "positions_angstrom": [[3.284, 0.085, 9.711], [4.524, 10.298, 5.814], [1.972, 4.996, 6.36], [8.876, 6.728, 19.029], [1.68, 4.771, 10.604], [4.409, 2.639, 11.994], [3.104, 3.962, 6.931], [2.89, 6.129, 15.782], [4.549, 7.699, 10.809], [0.692, 8.522, 10.439], [7.969, 6.185, 12.66], [0.571, 9.21, 11.914], [4.099, 1.008, 11.942], [7.513, 3.253, 10.44], [4.598, 0.019, 7.452], [3.506, 0.895, 5.151], [0.924, 6.164, 6.826], [7.426, 4.479, 6.208], [9.435, 8.549, 8.524], [9.42, 7.533, 15.164], [7.834, 8.535, 11.161], [1.912, 10.171, 6.756], [0.801, 6.593, 8.395], [9.848, 1.529, 6.159], [0.685, 8.142, 13.123], [7.279, 6.987, 11.433], [3.828, 8.836, 5.59], [7.42, 0.795, 11.811], [4.62, 3.964, 6.264], [7.228, 9.274, 17.15], [3.815, 6.33, 10.315], [10.385, 7.504, 9.423], [3.237, 8.404, 8.109], [8.716, 3.004, 12.674], [4.054, 3.593, 10.732], [3.503, 5.323, 14.54], [3.188, 10.319, 11.309], [7.57, 10.186, 7.408], [7.136, 5.949, 10.151], [2.565, 8.672, 6.634], [9.691, 10.052, 12.156], [9.697, 3.078, 6.565], [7.444, 2.449, 11.87], [1.6, 7.003, 15.288], [0.248, 7.116, 14.314], [2.15, 1.126, 6.034], [9.974, 0.565, 7.472], [9.91, 5.659, 6.442], [6.497, 2.114, 6.795], [3.189, 4.826, 10.012], [7.138, 0.727, 6.224], [8.344, 10.087, 11.238], [8.919, 4.444, 6.913], [8.658, 4.427, 8.532], [4.135, 9.626, 8.737], [7.308, 4.508, 9.438], [5.158, 8.707, 9.625], [3.528, 3.691, 14.717], [6.092, 4.233, 8.41], [1.698, 10.387, 11.92], [2.488, 2.455, 6.93], [8.942, 10.105, 8.29], [6.124, 3.7, 6.866], [1.508, 7.546, 6.152], [8.492, 1.073, 5.379], [5.727, 7.277, 11.807], [8.705, 0.17, 9.768], [9.723, 6.436, 10.446], [3.309, 4.565, 8.396], [6.03, 0.002, 5.278], [0.724, 1.404, 5.302], [5.958, 2.808, 12.429], [3.619, 2.796, 21.031], [5.369, 3.913, 21.312], [0.122, 5.323, 20.83], [5.362, 5.284, 22.781], [1.8, 1.505, 18.947], [7.069, 0.191, 18.656], [7.202, 5.589, 18.657], [7.122, 1.33, 22.422], [7.12, 0.073, 20.84], [8.872, 1.427, 18.854], [1.868, 0.033, 22.794], [5.573, 2.854, 17.398], [7.117, 8.047, 21.023], [5.299, 9.518, 19.139], [2.081, 6.84, 18.962], [0.138, 9.518, 17.193], [1.82, 8.358, 17.564], [3.662, 0.423, 18.78], [0.184, 5.616, 18.784], [9.019, 8.154, 17.496], [3.608, 5.324, 20.83], [8.884, 2.933, 17.405], [8.873, 3.911, 21.315], [8.866, 5.286, 22.782], [4.861, 3.171, 15.47], [5.454, 1.488, 18.94], [8.875, 0.034, 22.792], [5.37, 0.034, 22.795], [5.367, 9.164, 21.322], [5.756, 7.951, 16.528], [3.616, 0.072, 20.838], [1.84, 9.457, 19.237], [0.122, 2.796, 21.033], [3.613, 6.575, 22.416], [1.87, 3.914, 21.319], [0.099, 0.388, 18.695], [0.121, 0.074, 20.834], [0.116, 8.048, 21.026], [5.373, 2.476, 22.841], [1.862, 7.727, 22.845], [8.816, 4.174, 19.154], [5.28, 4.213, 19.027], [0.148, 1.77, 16.981], [3.621, 1.327, 22.422], [7.14, 1.654, 17.08], [5.445, 6.717, 18.356], [9.069, 3.285, 15.352], [1.872, 2.476, 22.849], [5.367, 7.724, 22.844], [7.163, 4.248, 17.112], [0.228, 7.045, 17.402], [7.114, 6.577, 22.411], [1.755, 0.465, 14.673], [7.112, 5.322, 20.826], [3.708, 5.715, 18.772], [8.868, 9.164, 21.318], [0.122, 1.325, 22.422], [3.644, 1.977, 17.315], [3.632, 7.312, 16.638], [1.773, 3.003, 17.496], [7.124, 2.798, 21.028], [8.863, 7.726, 22.842], [0.803, 3.122, 12.74], [3.108, 9.904, 17.106], [1.865, 9.164, 21.319], [3.615, 8.047, 21.032], [0.102, 4.26, 17.347], [3.507, 3.055, 13.248], [1.866, 5.284, 22.792], [8.871, 2.477, 22.848], [8.886, 9.414, 19.159], [0.115, 6.578, 22.415], [7.893, 5.744, 14.822], [10.414, 5.645, 13.722], [5.049, 9.494, 15.37], [2.135, 3.109, 15.386], [1.951, 4.225, 19.2], [0.051, 2.193, 14.354], [10.311, 4.692, 11.692], [6.127, 6.772, 14.944], [7.593, 6.762, 16.918], [2.911, 4.977, 16.988], [3.624, 0.459, 15.184], [3.618, 8.776, 11.632]]}, "structure_after_r2SCAN": {"cell_angstrom": [10.5, 10.5, 28.0], "elements": "O Si O O O Si Si Si Si O O Si O O O O Si O O O O O O Si O Si O O O O O Si O O O O Si O O Si O O Si O Si Si O O O Si Si Si Si O Si Si O Si O O O Si Si O O O O O O O O O O Hf O O O Hf Hf Hf O O O Hf O O O O Hf Hf Hf Hf O Hf Hf O O O O O Hf Hf O O O Hf Hf Hf O O O O O O O Hf O O O O O O O Hf O O Hf Hf Hf O O Hf O O O O Hf O O O O O O Hf Ce O O O O Ce Ce O O O Ce O", "tags": "100111011111110000011000110101110111101010111000010100011101000001110001222211122121211111112122112221212221222211121112211212122111221122112212111111111111", "positions_angstrom": [[3.351, 0.139, 9.726], [4.524, 10.298, 5.814], [1.972, 4.996, 6.36], [8.75, 7.704, 19.058], [1.657, 4.825, 10.477], [4.393, 2.842, 12.02], [3.104, 3.962, 6.931], [2.894, 6.801, 15.655], [4.528, 7.776, 10.83], [0.797, 8.613, 10.316], [7.912, 6.217, 12.626], [0.599, 9.27, 11.8], [3.942, 1.249, 12.006], [7.581, 3.331, 10.524], [4.598, 0.019, 7.452], [3.506, 0.895, 5.151], [0.924, 6.164, 6.826], [7.426, 4.479, 6.208], [9.435, 8.549, 8.524], [9.349, 7.542, 14.74], [7.739, 8.575, 11.128], [1.912, 10.171, 6.756], [0.801, 6.593, 8.395], [9.848, 1.529, 6.159], [0.787, 8.163, 12.946], [7.24, 7.016, 11.402], [3.828, 8.836, 5.59], [7.388, 0.816, 11.796], [4.62, 3.964, 6.264], [7.095, 10.203, 17.132], [3.735, 6.446, 10.309], [10.433, 7.569, 9.391], [3.237, 8.404, 8.109], [8.678, 2.933, 12.821], [4.082, 3.756, 10.735], [3.535, 5.992, 14.398], [3.201, 10.447, 11.331], [7.57, 10.186, 7.408], [7.144, 5.979, 10.112], [2.565, 8.672, 6.634], [9.681, 10.005, 12.049], [9.697, 3.078, 6.565], [7.445, 2.463, 11.929], [1.402, 7.188, 15.238], [0.257, 7.127, 14.074], [2.15, 1.126, 6.034], [9.974, 0.565, 7.472], [9.91, 5.659, 6.442], [6.497, 2.114, 6.795], [3.184, 4.929, 9.978], [7.138, 0.727, 6.224], [8.304, 10.101, 11.208], [8.919, 4.444, 6.913], [8.658, 4.427, 8.532], [4.135, 9.626, 8.737], [7.306, 4.518, 9.444], [5.163, 8.716, 9.617], [3.543, 4.375, 14.614], [6.092, 4.233, 8.41], [1.698, 10.463, 11.893], [2.488, 2.455, 6.93], [8.942, 10.105, 8.29], [6.124, 3.7, 6.866], [1.508, 7.546, 6.152], [8.492, 1.073, 5.379], [5.682, 7.252, 11.801], [8.667, 0.198, 9.745], [9.735, 6.569, 10.444], [3.309, 4.565, 8.396], [6.03, 0.002, 5.278], [0.724, 1.404, 5.302], [5.948, 2.86, 12.442], [3.505, 3.784, 20.984], [5.255, 4.901, 21.265], [0.009, 6.311, 20.784], [5.249, 6.272, 22.734], [1.701, 2.444, 18.893], [6.952, 1.151, 18.617], [7.069, 6.562, 18.615], [7.008, 2.318, 22.375], [7.006, 1.062, 20.793], [8.78, 2.399, 18.82], [1.754, 1.022, 22.747], [5.44, 3.774, 17.395], [7.003, 9.035, 20.976], [5.192, 10.467, 19.103], [1.97, 7.756, 18.804], [-0.02, 10.448, 17.153], [1.68, 9.276, 17.471], [3.562, 1.311, 18.72], [0.064, 6.562, 18.706], [8.85, 9.106, 17.582], [3.494, 6.312, 20.784], [8.783, 3.891, 17.375], [8.759, 4.9, 21.268], [8.752, 6.275, 22.735], [4.884, 3.953, 15.41], [5.328, 2.434, 18.93], [8.761, 1.022, 22.745], [5.256, 1.023, 22.748], [5.253, 10.153, 21.275], [5.63, 8.816, 16.422], [3.502, 1.06, 20.791], [1.712, 10.38, 19.157], [0.008, 3.785, 20.986], [3.499, 7.563, 22.369], [1.756, 4.902, 21.272], [-0.008, 1.338, 18.649], [0.007, 1.063, 20.787], [0.002, 9.037, 20.979], [5.259, 3.465, 22.795], [1.748, 8.715, 22.799], [8.714, 5.172, 19.074], [5.197, 5.174, 19.021], [0.044, 2.708, 16.929], [3.507, 2.316, 22.375], [7.024, 2.601, 17.076], [5.279, 7.666, 18.256], [8.862, 4.276, 15.34], [1.758, 3.465, 22.802], [5.254, 8.713, 22.797], [7.018, 5.189, 17.092], [0.037, 7.992, 17.303], [7.001, 7.566, 22.364], [1.569, 1.263, 14.704], [6.998, 6.311, 20.78], [3.598, 6.61, 18.738], [8.754, 10.153, 21.271], [0.008, 2.314, 22.375], [3.555, 2.824, 17.255], [3.452, 8.169, 16.351], [1.715, 3.908, 17.453], [7.01, 3.786, 20.981], [8.749, 8.715, 22.796], [0.768, 3.205, 12.558], [3.062, 10.73, 17.052], [1.752, 10.153, 21.272], [3.501, 9.036, 20.985], [0.047, 5.18, 17.296], [3.572, 3.447, 13.278], [1.752, 6.273, 22.746], [8.757, 3.466, 22.802], [8.762, 10.407, 19.146], [0.002, 7.567, 22.369], [7.638, 6.262, 14.86], [10.688, 5.639, 13.434], [4.978, 10.349, 15.24], [2.121, 3.903, 15.314], [1.861, 5.18, 19.133], [0.002, 2.976, 14.385], [10.272, 4.727, 11.46], [5.95, 7.536, 14.964], [7.499, 7.707, 16.888], [3.053, 5.733, 16.938], [3.499, 1.264, 15.099], [3.697, 8.922, 11.676]]}, "run_times": ["melt and quench of 2 cells with the learned potential PET-MAD, 64 runs (156 atoms): 2,606 to 5,207 s each on 4 vCPUs (AMD EPYC, Intel Xeon).", "r²SCAN relaxation, 128 runs (156 atoms): 310 to 4,120 s each on 16 vCPUs (AMD EPYC, Intel Xeon).", "HSE06 single point, 4 runs (156 atoms): 414 to 1,351 s each on 16 vCPUs (AMD EPYC)."]}